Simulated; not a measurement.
{"formula": "TmNi2B2C", "space_group": "I4/mmm", "property": "relaxed structure and ground state", "method": {"name": "vdW-DF2", "program": "VASP 6.6.1", "in_general": "The crystal is relaxed with density functional theory in VASP, a plane-wave PAW code, using vdW-DF2, a nonlocal van der Waals functional, with spin. DFT starts from a learned potential's guess (PET-MAD or PET-OMat) where that lies near the starting structure, and from the starting structure too where the guess goes far. A few collinear magnetic orders are tried wherever a moment survives, and the relaxation keeps the starting symmetry unless such an order lowers it. All this is at 0 K, for perfectly ordered crystals, without zero-point energy, spin–orbit coupling or a Hubbard U. VASP gives the energies, forces and stresses, and our own optimiser moves the atoms and the cell, with the stress corrected for the finite cutoff.", "caveats": ["Holding 4f in the core can leave false steps in formation energy against La and Lu, which keep it in the valence. We haven't measured them in vdW-DF2. A frozen 4f shell overstates the lanthanides' contraction. In our r²SCAN tests against measured cells, insulators' volumes were typically 2% too large with Pr or Nd and 1 to 2% too small with Dy to Tm, against 0.5% too large with Y, La or Lu.", "Our PAW files hold the 4f electrons of Tm in the core, as those of a trivalent ion, so its 4f moments and levels are left out unless a method treats that shell by name."]}, "notes": ["Tm is calculated as trivalent, with its 4f electrons held in the core, so their moment and levels are left out.", "Holding 4f in the core can leave false steps in formation energy against La and Lu, which keep it in the valence. We haven't measured them in vdW-DF2. A frozen 4f shell overstates the lanthanides' contraction. In our r²SCAN tests against measured cells, insulators' volumes were typically 2% too large with Pr or Nd and 1 to 2% too small with Dy to Tm, against 0.5% too large with Y, La or Lu."], "values": {"volume_Å3_per_atom": 11.32, "density_g_per_cm3": 7.82, "formation_energy_eV_per_atom": -0.468, "band_gap_eV": 0.0, "magnetic_order_without_4f_moments": "none"}, "structure": {"cell": {"a": 3.574, "c": 10.629}, "sites": [["Tm", "2a", 0, 0, 0], ["Ni", "4d", 0, 0.5, 0.25], ["B", "4e", 0, 0, 0.3606], ["C", "2b", 0, 0, 0.5]], "relaxed_in": "vdW-DF2", "starting_structure": "a calculated one from the Materials Project", "before_relaxation": {"space_group": "I4/mmm", "cell": {"a": 3.493, "c": 10.482}, "sites": [["Tm", "2a", 0, 0, 0], ["Ni", "4d", 0, 0.5, 0.25], ["B", "4e", 0, 0, 0.358], ["C", "2b", 0, 0, 0.5]]}}, "notes_on_the_results": {"notes": ["Relaxed TmNi₂B₂C: space group I4/mmm, 6 atoms in the primitive cell, 11.32 Å³ per atom, 7.82 g/cm³", "Neighbours: Tm has 4 C at 2.53 Å, 8 B at 2.93 Å, 8 Ni at 3.20 Å and 4 Tm at 3.57 Å. Ni has 4 B at 2.14 Å, 4 Ni at 2.53 Å and 4 Tm at 3.20 Å [NiB₄ tetrahedron]. B has 1 C at 1.48 Å and 4 Ni at 2.14 Å. C has 2 B at 1.48 Å (180° apart) and 4 Tm at 2.53 Å.", "Formation energy: −0.468 eV per atom, from hcp Tm (space group P6_3/mmc), ferromagnetic fcc Ni (space group Fm-3m), α-rhombohedral B (space group R-3m) and graphite (space group P6_3/mmc).", "Magnetism: no moments. No lower state came from starting with parallel or opposed spins. Tm's 4f moment is left out, since its 4f electrons are held in the core.", "Band gap (vdW-DF2): none, so it is a metal. The density of states at the Fermi level, averaged over about 0.1 eV, is 0.64 per eV per atom."]}, "run_times": {"this_calculation": ["VASP, vdW-DF2 single point, 12 runs: from 31 s (6 atoms, 392 k-points, light settings) to 2.3 min (12 atoms, 200 k-points, spin-polarised, light settings) on 16 vCPUs, summing to 13 min.", "The learned potential PET-OMat, finite-difference Hessian to precondition DFT's relaxation, 2 runs (6 atoms): 9 s each on 4 vCPUs (AMD EPYC).", "VASP, vdW-DF2 relaxation, 2 runs (6 atoms): 2.0 min (288 k-points, 4 steps) and 2.6 min (800 k-points, 3 steps) on 16 vCPUs (Intel Xeon).", "VASP, vdW-DF2 single point with band energies (6 atoms, 800 k-points, bands at 172 k-points): 96 s on 16 vCPUs (AMD EPYC).", "Together these used 5.2 vCPU-hours."]}}